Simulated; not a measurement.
{"formula": "Ba2B4Se13", "space_group": "P2_1/c", "property": "doping limits", "method": {"name": "r²SCAN supercells of the charged native defects, at one k-point, corrected for their size, and set against HSE06's band edges", "program": "VASP 6.6.1, with our DFT code for the band edges and the permittivity, and pydefect 0.10.1 for the correction", "known_error": "Where two crystals' limits differed by 0.75 eV or more, the one with the lower value had reached the higher measured carrier density in 26 of 26 p-type pairs, mostly against three oxides, and 36 of 47 n-type ones, and in wide gaps the limits can be too hopeful by 0.7 eV or more."}, "notes": ["A limit is the Fermi level at which the first of these native defects costs nothing, and says nothing of whether a dopant dissolves or is shallow.", "The remaining notes are on the crystal's structure and ground state.", "The gap in r²SCAN is typically 20 to 30% too narrow, by our tests."], "structure": {"cell": {"a": 12.89, "b": 11.791, "c": 13.103, "beta": 103.54}, "sites": [["Ba", "4e", 0.1028, 0.1008, 0.2197], ["Ba", "4e", 0.3624, 0.5909, 0.1081], ["B", "4e", 0.0299, 0.726, 0.0876], ["B", "4e", 0.2167, 0.2204, 0.52], ["B", "4e", 0.2368, 0.7314, 0.2948], ["B", "4e", 0.4842, 0.7269, 0.3993], ["Se", "4e", 0.0395, 0.1501, 0.8381], ["Se", "4e", 0.0864, 0.1153, 0.4878], ["Se", "4e", 0.1026, 0.6823, 0.4905], ["Se", "4e", 0.1323, 0.6254, 0.1951], ["Se", "4e", 0.1655, 0.6734, 0.8915], ["Se", "4e", 0.1849, 0.1131, 0.9844], ["Se", "4e", 0.2821, 0.2061, 0.6777], ["Se", "4e", 0.2976, 0.6422, 0.7144], ["Se", "4e", 0.3107, 0.1433, 0.433], ["Se", "4e", 0.3543, 0.621, 0.3706], ["Se", "4e", 0.419, 0.1545, 0.1857], ["Se", "4e", 0.4415, 0.6087, 0.8637], ["Se", "4e", 0.4552, 0.2255, 0.9426]], "relaxed_in": "r²SCAN", "starting_structure": "a measured one from the Crystallography Open Database"}, "values": {"host_band_gap_eV": 2.25, "p_type_limit_above_valence_band_eV": null, "n_type_limit_below_conduction_band_eV": null, "growth_for_these_limits": "the best for each doping"}, "ground_state": {"method": "r²SCAN", "program": "our DFT code", "energy_above_hull_meV_per_atom": 0, "magnetic_order": "none"}, "notes_on_the_results": {"notes": ["The limits are from vacancies of Ba, B and Se; interstitial Ba, B and Se; the antisites Ba on B, Ba on Se, B on Ba, B on Se, Se on Ba and Se on B. Of the sites of B and Se, only three each were calculated. Net charges are in brackets, with any spin. The elements' usual charges are no guide here, so each is taken with its electrons paired at growing charges of both signs, up to one that is too great for it, and beyond 4 only as far as its ions' full charges lead. One that involves only Ba keeps its usual charge, though. Unpaired electrons are tried where one of those states has a level for them. A listed state needn't be the defect's stable one anywhere in the gap, and at a high charge may include carriers that the host traps beside it. A defect that rebuilds its bonds in a way that wasn't calculated may cost less, which would make a limit too hopeful. The supercell has 76 atoms, and its images lie 11.8 Å apart. There, at one mean-value k-point, away from Γ, VASP relaxed 213 defect structures with PBEsol, and then, with r²SCAN, each defect's best at each charge that it held. A relaxation stops, often at its first step in the second functional, once it is predicted to gain under 4 meV more in the first or 8 meV in the second, and that gain is counted. One that runs out of steps may have up to 50 meV left. The size correction (after Kumagai and Oba) uses a static permittivity of 8.4 to 11.1 by axis.", "Aligned by the mean electrostatic potential, HSE06's valence-band top lies 0.35 eV below r²SCAN's, and its conduction-band bottom 0.29 eV above r²SCAN's, whose gap is 1.61 eV with the supercell's settings. The chemical potentials are bounded by the crystal's competing phases, calculated in our DFT code with r²SCAN at 0 K. Any lower form of its own formula is ignored.", "p-type limit: not settled, since the whole cell rearranged around one form of Se on B (3+), which might pin first. The structures that did settle put it at −0.30 eV or more, counted from the valence-band top into the gap. Only with the Fermi level at that value would interstitial Se (2+) and Ba on Se (2+) cost nothing. This is with chemical potentials, counted from the elements at 0 K, of −5.10 eV for Ba, −0.51 eV for B and −0.04 eV for Se, in equilibrium with solid BSe₂ from the Materials Project.", "In that growth, with the Fermi level at the valence-band top, the formation energies, in the order in which the donors would pin it, are 0.59 eV for interstitial Se (2+), 0.59 eV for Ba on Se (2+), 0.64 eV for interstitial Ba (2+), 0.90 eV for the Se vacancy (2+), 1.58 eV for Se on B (3+), 1.59 eV for interstitial B (3+), 0.73 eV for interstitial Se (+, spin 1/2), 2.23 eV for Ba on B (3+), 3.47 eV for Ba on Se (4+), 0.96 eV for the B vacancy (+), 2.17 eV for interstitial B (2+, spin 1/2), 1.18 eV for the Se vacancy (+, spin 1/2), 2.44 eV for Ba on B (2+, spin 1/2), 1.25 eV for B on Se (+), 1.32 eV for Se on B (+), 1.38 eV for Se on Ba (+, spin 1/2), 1.47 eV for Ba on Se (+, spin 1/2), 1.53 eV for interstitial Ba (+, spin 1/2), 2.04 eV for B on Ba (+), 2.29 eV for Ba on B (+) and 2.52 eV for interstitial B (+). Where a defect costs more at a greater charge, by these energies it never takes that charge with the Fermi level in the gap. Interstitial Se (2+) has 4 Se at 2.48 to 2.91 Å, and one Ba atom has moved 1.0 Å away from it.", "n-type limit: not settled, since the whole cell rearranged around the Se vacancy (4−) and one form of B on Ba (3−), which might pin first. The structures that did settle put it at 0.80 eV or more, counted from the conduction-band bottom into the gap. With the Fermi level at that value, the Ba vacancy (2−) costs nothing. This is with chemical potentials, counted from the elements at 0 K, of −4.82 eV for Ba, −0.42 eV for B and −0.11 eV for Se, in equilibrium with solid BaB₂Se₄ (structure by analogy) and solid Ba₇B₄Se₁₃ from the Materials Project.", "In that growth, with the Fermi level at the conduction-band bottom, the formation energies, in the order in which the acceptors would pin it, are −1.61 eV for the Ba vacancy (2−), −1.19 eV for Se on Ba (3−, spin 1/2), −1.54 eV for Se on Ba (4−), −0.77 eV for the Se vacancy (2−), −1.01 eV for the B vacancy (3−), −0.71 eV for B on Se (3−), −0.68 eV for B on Ba (3−), −0.61 eV for Se on B (3−), −0.32 eV for Se on Ba (2−), −0.29 eV for the B vacancy (2−, spin 1/2), −0.20 eV for Ba on Se (2−), −0.10 eV for interstitial Se (2−), 0.04 eV for Se on B (2−, spin 1/2), 0.05 eV for B on Ba (2−, spin 1/2), 0.15 eV for the Ba vacancy (−, spin 1/2), 0.35 eV for B on Se (2−, spin 1/2), 0.24 eV for the Se vacancy (−, spin 1/2), 0.69 eV for interstitial B (2−, spin 1/2), 0.37 eV for the B vacancy (−), 0.47 eV for Se on Ba (−, spin 1/2), 0.57 eV for interstitial Se (−, spin 1/2), 1.92 eV for Ba on B (3−), 0.65 eV for B on Ba (−), 1.97 eV for interstitial B (3−), 1.41 eV for Ba on B (2−, spin 1/2), 0.72 eV for Ba on Se (−, spin 1/2), 0.84 eV for B on Se (−), 0.89 eV for Se on B (−), 1.64 eV for Ba on B (−) and 1.65 eV for interstitial B (−). Where a defect costs more at a greater charge, by these energies it never takes that charge with the Fermi level in the gap. For a lower form of interstitial B (3−), interstitial Se (4−), a lower form of Ba on B (3−), a lower form of Ba on Se (2−), Ba on Se (4−), B on Ba (4−) and Se on B (5−) there is only a rough estimate from PBEsol, by which each would pin the Fermi level later. Around the Ba vacancy (2−), its 10 nearest Se (at first 3.38 to 3.91 Å away) move by up to 0.2 Å outwards and 0.1 Å inwards, and its 3 nearest B (at first 3.67 to 4.11 Å away) move by under 0.05 Å on average.", "The B vacancy (3+), the B vacancy (2+), the Se vacancy (4+), the Se vacancy (3+), interstitial Se (4+), interstitial Se (3+), Ba on Se (3+), B on Ba (3+), B on Ba (2+), B on Se (3+), B on Se (2+), Se on Ba (2+) and Se on B (2+) are left out, since each doesn't hold that charge here, and takes electrons from the valence band or from distant atoms. Whether a defect holds a charge was tested only in PBEsol or r²SCAN, so a state that is left out might be held with the Fermi level between r²SCAN's band edge and HSE06's. A hole or an electron in a wide orbital that is made of a band's own states is taken to move with that band's edge from r²SCAN to HSE06. The formation energies above include that change, which is 0.35 eV for Se on Ba (+, spin 1/2) and 0.35 eV for the Ba vacancy (−, spin 1/2)."]}, "run_times": {"this_property": ["Our DFT code, r²SCAN single point (76 atoms, 6 k-points): 21 s on 16 vCPUs (AMD EPYC).", "Our DFT code, HSE06 single point with band energies (76 atoms, 2 k-points, bands at 1 k-point): 45 min on 32 vCPUs (AMD EPYC).", "Our DFT code, r²SCAN single point with band energies (76 atoms, 12 k-points, bands at 4 k-points): 39 s on 16 vCPUs (AMD EPYC).", "Our DFT code, r²SCAN DFPT Γ-point phonons, permittivity and Born charges with their ground state (76 atoms, 8 k-points, further k-points of its own for the field's response): 32 min on 16 vCPUs (AMD EPYC).", "pydefect, finite-size charge corrections, 264 runs: 2 to 4 s each on 4 vCPUs, summing to 9.5 min.", "Its runs, timed or not, include those on the perfect crystal, and any on an element, but not those behind its hull of competing phases."]}}